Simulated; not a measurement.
{"formula": "WMoS4", "space_group": "Amm2", "property": "Seebeck coefficient against doping and temperature", "of": {"carriers": "holes"}, "method": {"name": "Boltzmann equation at a constant relaxation time, on HSE06's bands with spin–orbit coupling, as our own script fitted them to its levels and r²SCAN's", "program": "The DFT code and BoltzTraP2 26.3.1"}, "notes": ["BoltzTraP2 interpolated the bands from 434 k-points that symmetry leaves distinct, and misses further points near the edges by about 1 meV.", "Each mass is that of one parabolic band with as many holes and the same conductivity or Seebeck coefficient.", "The values without an axis are for grains of all orientations side by side.", "While one sign of carrier conducts, the coefficient depends on how the relaxation time changes with energy, and not on its length. The second set of values has scattering in proportion to the density of states, which in doped crystals missed measurements by more, nearly always falling short, and sometimes had the wrong sign.", "Doping only moves the Fermi level in the static crystal's bands, which is crude at 10²¹ per cm³. Phonon drag and polarons are left out, and whether the crystal can be so doped or so heated isn't calculated.", "The remaining notes are on the crystal's structure and ground state.", "The gap in r²SCAN+rVV10 is typically 20 to 30% too narrow, by our tests."], "caution": "Some of these results are doubtful; see the notes after them.", "values": {"net_doping_per_cm3": [1e+18, 1e+19, 1e+20, 1e+21], "seebeck_coefficient_microvolt_per_K": {"300 K": [449, 255, 94, 34], "600 K": [540, 343, 160, 62], "900 K": [597, 400, 211, 88]}, "seebeck_coefficient_with_scattering_by_density_of_states_microvolt_per_K": {"300 K": [400, 210, 65, -11], "600 K": [491, 296, 120, 4], "900 K": [542, 345, 159, 20]}, "seebeck_coefficient_by_axis_microvolt_per_K": {"a": {"300 K": [449, 256, 94, 36], "600 K": [540, 344, 161, 65], "900 K": [597, 400, 212, 90]}, "b": {"300 K": [447, 254, 93, 24], "600 K": [538, 341, 158, 48], "900 K": [592, 394, 205, 71]}, "c": {"300 K": [450, 256, 94, 40], "600 K": [542, 345, 162, 71], "900 K": [601, 404, 216, 100]}}, "conductivity_over_relaxation_time_1e18_per_ohm_m_s": {"300 K": [0.039, 0.39, 3.9, 35], "600 K": [0.039, 0.39, 3.8, 35], "900 K": [0.038, 0.38, 3.7, 34]}, "conductivity_over_relaxation_time_by_axis_1e18_per_ohm_m_s": {"a": {"300 K": [0.045, 0.45, 4.4, 40], "600 K": [0.044, 0.44, 4.3, 41], "900 K": [0.043, 0.43, 4.3, 40]}, "b": {"300 K": [0.039, 0.39, 3.7, 31], "600 K": [0.037, 0.37, 3.7, 30], "900 K": [0.036, 0.36, 3.5, 29]}, "c": {"300 K": [0.035, 0.35, 3.5, 34], "600 K": [0.035, 0.35, 3.4, 35], "900 K": [0.034, 0.34, 3.4, 35]}}, "undoped_seebeck_coefficient_microvolt_per_K": {"900 K": -69}, "undoped_seebeck_coefficient_with_scattering_by_density_of_states_microvolt_per_K": {"900 K": 612}, "undoped_seebeck_coefficient_by_axis_microvolt_per_K": {"a": {"900 K": -127}, "b": {"900 K": 354}, "c": {"900 K": -263}}, "undoped_conductivity_over_relaxation_time_1e18_per_ohm_m_s": {"900 K": 0.00084}, "undoped_conductivity_over_relaxation_time_by_axis_1e18_per_ohm_m_s": {"a": {"900 K": 0.001}, "b": {"900 K": 0.00057}, "c": {"900 K": 0.00094}}, "undoped_carriers_of_each_sign_per_cm3": {"900 K": 1.1e+16}, "fermi_level_below_the_valence_band_top_eV": {"300 K": [-0.07, 0.0, 0.1, 0.46], "600 K": [-0.19, -0.07, 0.08, 0.45], "900 K": [-0.34, -0.16, 0.05, 0.43]}, "conductivity_mass_in_electron_masses": {"300 K": [0.71, 0.72, 0.73, 0.8], "600 K": [0.73, 0.73, 0.74, 0.8], "900 K": [0.74, 0.74, 0.75, 0.82]}, "seebeck_mass_in_electron_masses": {"300 K": [0.71, 0.71, 0.72, 1.1], "600 K": [0.72, 0.72, 0.73, 1.1], "900 K": [0.74, 0.74, 0.76, 1.0]}, "highest_power_factor_over_relaxation_time_1e10_W_per_m_K2_s": {"300 K": 4.0, "600 K": 14, "900 K": 27}, "doping_at_that_power_factor_per_cm3": {"300 K": 1e+21, "600 K": 1e+21, "900 K": 1e+21}, "seebeck_coefficient_at_that_power_factor_microvolt_per_K": {"300 K": 34, "600 K": 62, "900 K": 88}, "with_a_coefficient_of_at_least_100_microvolt_per_K": {"highest_power_factor_over_relaxation_time_1e10_W_per_m_K2_s": {"300 K": 3.6, "600 K": 10, "900 K": 24}, "doping_at_that_power_factor_per_cm3": {"300 K": 5e+19, "600 K": 2e+20, "900 K": 7e+20}, "seebeck_coefficient_at_that_power_factor_microvolt_per_K": {"300 K": 130, "600 K": 127, "900 K": 101}}, "gap_of_these_bands_eV": 1.49}, "structure": {"cell": {"a": 3.179, "b": 12.642, "c": 5.488}, "sites": [["W", "2a", 0, 0, 0], ["Mo", "2b", 0.5, 0, 0.4978], ["S", "4d", 0, 0.1233, 0.3319], ["S", "4e", 0.5, 0.1231, 0.8329]], "relaxed_in": "r²SCAN+rVV10", "starting_structure": "a calculated one from the Open Quantum Materials Database"}, "ground_state": {"method": "r²SCAN+rVV10", "program": "dft", "energy_above_hull_meV_per_atom": 3, "magnetic_order": "none"}, "notes_on_the_results": {"notes": ["The bands are r²SCAN's, corrected by a fit to HSE06's own levels at 66 k-points. Near the edges the fit misses a point that is left out of it by about 4 meV, on average.", "The bands have a gap of 1.49 eV, against a gap of 1.08 eV in r²SCAN with spin–orbit coupling.", "Within 0.3 eV of their top, the valence bands have maxima at the zone-boundary point k = (0, 1, 0) (one valley). Here k is in the reciprocal axes of the conventional cell. Valleys with a barrier of under 15 meV between them count as one.", "The undoped values hang on the gap, and the coefficient above all on the assumption that electrons and holes have the same relaxation time. At 900 K the two sets disagree even in its sign, so the bands alone don't settle it. At 900 K they hold only for a perfect crystal, since a real one's defects can outnumber so few carriers. At 300 and 600 K the gap is too wide for the sums to give them.", "The highest power factor is sought among the dopings of 10¹⁷ to 10²¹ per cm³ that give the coefficient the carriers' own sign, and leave the Fermi level within 0.5 eV of the gap. At 300, 600 and 900 K it is still rising at one of those limits. At 300, 600 and 900 K its coefficient is under 100 μV/K in size, so the carriers' own conduction of heat would leave a poor thermoelectric.", "The remaining notes are on the crystal's structure and ground state.", "The crystal's relaxation moved far from the starting structure."], "on_the_method": {"known_error": "In our only tests with gaps over 1 eV in r²SCAN, on three oxides and TiCoSb, whose gaps reach 2.2 eV, it fell short of all 14 measured coefficients, typically by a third."}}, "run_times": {"this_property": ["r²SCAN single point, 2 runs (6 atoms): 4 s (105 k-points) and 7 s (324 k-points) on 4 vCPUs (AMD EPYC).", "r²SCAN single point with band energies, 3 runs (6 atoms, 105 k-points): from 5 s (bands at 39 k-points) to 9 s (bands at 109 k-points) on 4 vCPUs (AMD EPYC), summing to 22 s.", "r²SCAN+SOC single point with band energies, 4 runs (6 atoms, 105 k-points): from 9 s (bands at 64 k-points) to 21 s (bands at 209 k-points) on 16 vCPUs (AMD EPYC), summing to 61 s.", "r²SCAN+SOC single point with band energies, 2 runs (6 atoms, 105 k-points): 13 s (bands at 8 k-points) and 17 s (bands at 18 k-points) on 4 vCPUs (AMD EPYC).", "Gaussian-process model of a hybrid's correction to the bands, 3 runs: 2 to 3 s each on 4 vCPUs (AMD EPYC), summing to 7 s.", "HSE06+SOC single point with band energies, 2 runs (6 atoms, 60 k-points, light settings): 70 s (bands at 20 k-points) and 77 s (bands at 28 k-points) on 16 vCPUs (AMD EPYC).", "BoltzTraP2, band interpolation and Boltzmann transport (6 atoms, 10 bands, 434 irreducible k-points): 8 s on 4 vCPUs (AMD EPYC).", "BoltzTraP2, band interpolation and search for valleys (6 atoms, 10 bands, 434 irreducible k-points): 3 s on 4 vCPUs (AMD EPYC).", "Together these used 61 vCPU-minutes."]}}